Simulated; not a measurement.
{"film": "amorphous In–Ga–Zn oxide (In:Ga:Zn = 5:1:6)", "defect": "an oxygen vacancy", "method": "Plane-wave PAW DFT in VASP 6.6.1, with the potentials In_d, Ga_d_GW, Zn, O and H, at 450 eV, in a periodic amorphous cell of about 72 metal atoms, made self-consistent at the one k-point (¼, ¼, ¼). Each run begins with a rough one in PBEsol, which in a charged cell gives a BRMIX warning, as it starts from neutral atoms. Every run is a single point at a structure that r²SCAN relaxed in our DFT code, in a cell that a learned potential had quenched. A defect's structure is a minimum from a search about one site. It needn't be the lowest there, nor its charge the stable one. The cell has one defect for about 100 O, and a uniform background cancels any charge. Its O are matched to the perfect film's by the least movement, which also names any vacant site, and a distance from the defect is from the nearest of that site and its H. r²SCAN and LAK are meta-GGAs, and HSE06 is a screened hybrid. A shift is a core electron's binding energy, as XPS sees it, less its element's mean in the perfect cell. An initial-state shift has no hole, and is that of the depth of r²SCAN's 1s level, for the metals too. A shift with the hole comes from the cost in total energy of taking an electron from one atom's O 1s, In 3d, Ga 2p or Zn 2p shell and out of the cell, while the valence electrons relax, without spin, and the atoms and the other core electrons are held. That cost less the 1s level's depth is set against its mean over eight O, or two atoms of that metal, drawn at random from the perfect cell, and the difference is added to the initial-state shift. A defect's cell is aligned with the perfect one on the levels of the half of the atoms that lie furthest from the defect. The atoms described are any hydroxyl's O, the nearest metal to any H on metal and, where electrons are trapped, the nearby metal or pair of metals whose spheres gain most s electrons in r²SCAN. Beside an H, those must also match the metals that hold the electrons in our DFT code. If that leaves no O or no metal, the most changed one is added, which is that within 4 Å whose 1s level the defect moves most, up or down. In, Ga and Zn count as bonded to O within 2.65, 2.35 and 2.5 Å, and to H within 2.45, 2.2 and 2.25, and H to O within 1.3.", "film's_making": "The film is modelled by 7 cubic, periodic and stoichiometric cells of 162 atoms, with no surface and no hydrogen of their own. A learned potential cooled each from a melt, at 10 K/ps from 1,900 to 700 K, at no pressure. 1 more of this film's cells was dropped for beginning to crystallise. r²SCAN relaxed the cells to zero pressure, though a cube keeps a shear stress of about 1 GPa, and aged them: it put a vacancy (neutral, and +2) or a proton at each O, or a hydride beside each metal atom, relaxed, undid that and relaxed again, and kept any form that was over 0.04 eV lower with no O–O or metal–metal bond. A wider search can still find lower ones. A sputtered or ALD film isn't made so, and its structure may differ.", "known_errors": "An initial-state shift can have the wrong sign beside a defect: in our first 450 or so defects, r²SCAN's hole added 0.4 to 1.0 eV at a hydroxyl, and took 0.3 to 1.0 eV from a metal with trapped electrons, 0.2 ± 0.1 from a hydride's metal and 0.1 ± 0.2 from an O beside a vacancy. Beside a charged defect that was alone, with no free carriers, the shifts would be roughly 0.2 eV higher for each positive charge and lower for each negative one, which can be 100% of them, and that isn't added. The few drawn atoms leave the zero of the shifts with a hole unsure by about 0.04 eV, or 8% of a shift of 0.5 eV. In five defects' cells, a cutoff of 600 eV or four k-points moved r²SCAN's shifts by at most 0.01 eV, or 2% of their mean size. Between gases, such shifts were within about 5% of those of PySCF with all electrons, though each metal had only two or three gases. No larger cell was tried, and no second code has repeated a film.", "lab_check": "Against hydroxyls' measured O 1s shifts in eight crystalline hydroxides and oxyhydroxides, r²SCAN's were 14% (0.16 eV) off on average, mostly too small, which passes our bar of 25%. LAK's and HSE06's were 12% off. In amorphous InGaZnO₄, ZnGa₂O₄ and ZnAl₂O₄, seven separations of O 1s from a metal's line, less the same in that metal's own oxide, were 92% (0.23 eV) off in r²SCAN, which misses that bar, though the sources themselves scatter by 0.1 to 0.3 eV. The shifts of metal–metal bonds in GaSe and InSe had the right sign and were 33% too small, but are too few for a test. No shift at a vacancy or a hydride was checked.", "series": "XPS shifts: oxygen vacancies in amorphous In–Ga–Zn oxide (In:Ga:Zn = 5:1:6)", "cell": {"name": "cell 5, site 76", "atoms_with_no_defect": "In30 Ga6 Zn36 O90", "side_Å": 12.78, "film's_density_g/cm³": 6.14}, "charge": "0", "metals_about_the_vacant_site_in_the_perfect_film": "Zn4", "atoms_within_4_Å_of_the_defect_or_described_below,_by_their_numbers_in_this_cell,_xyz_in_Å": "the vacant site: 0.00 0.00 0.00; Zn 51: 1.18 0.06 1.02; Zn 54: -1.35 -0.47 0.81; Zn 65: -0.40 1.56 -0.48; Zn 37: 0.49 -1.16 -1.65; O 79: 1.72 -1.60 -0.11; O 152: -0.88 -0.23 -2.74; O 115: -0.73 -1.83 2.11; O 81: -2.68 -1.22 -0.48; O 95: 2.02 2.00 1.00; O 114: 0.94 2.27 -1.78; O 124: -2.24 1.98 -1.28; O 145: -2.99 0.57 1.32; O 74: -0.81 3.13 0.78; O 143: 1.96 -0.34 -2.74; O 137: -0.64 -2.79 -1.89; Ga 35: -2.21 -1.46 -2.25; O 94: 1.53 -0.24 3.13; Zn 66: 1.22 -3.46 0.28; Zn 50: -2.21 2.24 1.91; O 98: 3.83 0.55 -0.52; Ga 30: 0.14 -1.41 3.66; Zn 58: 0.97 1.34 -3.60; In 7: 3.46 -1.27 -1.50", "about_this_form": ["In r²SCAN this form's highest filled level lies 0.3 to 0.7 eV under the conduction edge. "], "atoms": [{"line": "O 1s of atom 79", "is": "the most changed O within 4 Å", "neighbours_(and_how_many_O_each_metal_has)": "Zn at 1.96 Å (4 O), Zn at 2.02 Å (4 O), Zn at 2.08 Å (3 O), In at 2.26 Å (6 O)", "from_the_defect_Å": 2.35, "in_the_perfect_film": "Zn at 1.98 Å (5 O), Zn at 2.02 Å (4 O), In at 2.20 Å (6 O), In at 2.33 Å (5 O)", "moved_from_there_Å": 0.62, "initial-state_shift_in_r²SCAN_eV": 0.26, "of_which_the_change_from_the_perfect_film_eV": 0.39, "shift_with_the_hole_eV": {"r²SCAN": 0.04, "LAK": 0.03, "HSE06": -0.01}}, {"line": "Zn 2p of atom 51", "is": "a metal with a share of the trapped electrons", "neighbours": "O at 2.08, 2.11 and 2.17 Å; nearest metal Zn at 2.60 Å", "from_the_defect_Å": 1.56, "in_the_perfect_film": "O at 1.94, 2.02, 2.07 and 2.15 Å; nearest metal Zn at 2.81 Å", "moved_from_there_Å": 0.47, "s_electrons_gained_in_r²SCAN": 0.06, "initial-state_shift_in_r²SCAN_eV": 1.15, "of_which_the_change_from_the_perfect_film_eV": 0.72, "shift_with_the_hole_eV": {"r²SCAN": 0.53, "LAK": 0.56, "HSE06": 0.54}}, {"line": "Zn 2p of atom 54", "is": "a metal with a share of the trapped electrons", "neighbours": "O at 1.98, 2.00 and 2.00 Å; nearest metal Zn at 2.58 Å", "from_the_defect_Å": 1.64, "in_the_perfect_film": "O at 1.92, 1.93, 1.96 and 1.99 Å; nearest metal Zn at 3.02 Å", "moved_from_there_Å": 0.33, "s_electrons_gained_in_r²SCAN": 0.06, "initial-state_shift_in_r²SCAN_eV": 0.81, "of_which_the_change_from_the_perfect_film_eV": 0.75, "shift_with_the_hole_eV": {"r²SCAN": 0.01, "LAK": -0.04, "HSE06": -0.03}}], "other_atoms_within_4_Å": {"columns": "the atom (and its neighbours), its distance from the defect in Å, its initial-state shift in r²SCAN, and the change in that from the perfect film, in eV", "rows": ["Zn 65 (3 O, was 4 O) 1.68 0.64 0.81", "Zn 37 (4 O) 2.07 0.18 0.48", "O 152 (InGaZn) 2.89 -0.37 -0.24", "O 115 (InGaZn) 2.89 0.37 -0.07", "O 81 (InGaZn2) 2.98 0.16 -0.29", "O 95 (In2Zn2) 3.01 0.32 0.05", "O 114 (In2Zn2) 3.03 0.04 -0.11", "O 124 (In3Zn) 3.25 -0.13 -0.28", "O 145 (InZn3) 3.32 -0.10 -0.31", "O 74 (In2Zn2) 3.33 -0.04 -0.20", "O 143 (InGaZn2) 3.39 -0.27 -0.13", "O 137 (InGaZn2, was InZn3) 3.43 -0.46 0.16", "Ga 35 (5 O, was 4 O) 3.48 -0.41 -0.23", "O 94 (InGaZn2) 3.49 0.82 -0.07", "Zn 66 (4 O, was 5 O) 3.68 0.34 0.31", "Zn 50 (4 O) 3.68 0.02 -0.17", "O 98 (In3Zn) 3.90 -0.46 -0.08", "Ga 30 (4 O) 3.92 0.36 -0.04", "Zn 58 (5 O) 3.96 -0.42 -0.15", "In 7 (6 O) 3.98 -0.47 0.10"]}, "initial-state_shifts_in_r²SCAN_of_the_cell's_89_O": {"mean_change_from_the_perfect_film_of_the_13_within_4_Å_eV": -0.09, "greatest_eV": {"here": 0.99, "at_the_same_sites_in_the_perfect_film": 0.97}, "number_over_+0.8_eV": {"here": 4, "at_the_same_sites_in_the_perfect_film": 3}}, "mean_seconds_for_one_hole_on_16_vCPUs,_with_the_last_two_starting_from_r²SCAN's_orbitals": {"the start in PBEsol": 245, "r²SCAN": 396, "LAK": 471, "HSE06": 2769}, "run_times": ["r²SCAN ground state, with core levels and field gradients, in VASP, 2 runs (161 to 162 atoms): 504 to 682 s each on 16 vCPUs (AMD EPYC, Intel Xeon).", "single points with a core hole in r²SCAN, then LAK, then HSE06, in VASP, 3 runs (161 atoms): 3,267 to 4,656 s each on 16 vCPUs (AMD EPYC).", "LAK ground state, with core levels and field gradients, in VASP (161 atoms): 877 s on 16 vCPUs (AMD EPYC).", "HSE06 ground state, with core levels and field gradients, in VASP (161 atoms): 3,239 s on 16 vCPUs (AMD EPYC)."]}